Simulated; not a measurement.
{"material": "amorphous Ti₀.₆Tb₀.₄O₁.₈ on GaN", "family": "amorphous insulators on GaN and silicon carbide", "design": {"channel": "GaN", "host": "Ti", "guest": "Tb", "share": 0.4, "nitrogen": 0}, "what": "one cell of amorphous Ti₀.₆Tb₀.₄O₁.₈", "formula": "Tb14Ti21O63", "method": "Quenched from the melt with the learned potential PET-MAD, which also gave the vibrations, and relaxed with its cell in r²SCAN (our DFT code). The gap with vibrations is from one snapshot, so its difference from the gap at rest is noisy. A gap is at Γ. It passes over one filled level for every 20 anions, and up to as many empty ones that are spread over fewer than ten atoms. The optical permittivity is from r²SCAN in VASP.", "check_against_measurements": {"summary": "Barriers for holes were compared with 18 photoemission values from three groups, mostly of simple oxides on GaN. A change of insulator within one group's values was 0.63 eV off, against 1.03 eV for predicting no change, but among the metal oxides alone it was hardly better than predicting no change. Barriers for electrons failed the same check (1.6 eV off, no better than no change), and oxynitrides, the interface's own dipole and the other properties are unchecked.", "properties": {"barrier for holes": {"bar": "missed, with an error in a change of 0.63 eV, where 0.5 was allowed and predicting no change gives 1.03", "least_change_taken_as_resolved": "0.65 eV"}}, "failed": {"barrier for electrons": "an error in a change of 1.63 eV, against a bar of 0.50 and 1.60 for predicting no change"}}, "known_limit": "Against 12 measured cases on GaN and SiC, ten of this method's conduction edges were within about 0.8 eV, as often high as low. MgO's was about 3 eV too low, and that of an oxide of Al and Ti 1.5 eV too high. So a change in the barrier for electrons between insulators was no better than predicting none. Where our DFT code holds a lanthanide's 4f shell in the core, it uses pslibrary's PAW files with an added f projector. That projector was set by agreement with VASP, so a repeat in VASP isn't wholly independent.", "caveats": ["The learned potential treated Tb as Y. DFT has Tb with its 4f shell in the core, so the edges leave out any 4f levels.", "By our own rule, a cell is partly crystallised if its cations' strongest Bragg peak is over half a perfect crystal's. Glassy ones have 0.15 to 0.4 of it, and some lie between.", "The hybrid's gaps of these glasses can miss those of real films by about 2 eV either way. Silica's is 9.9 eV against a measured 8.9 (Afanas'ev and Stesmans, 2000), and MgO's barriers on GaN are 2.3 eV for holes and 0.1 for electrons, against a measured 1.2 and 2.8 (Supardan and colleagues, 2019)."], "quench_ps": 14.1, "partly_crystallised": false, "density_g_cm3": 5.356, "optical_permittivity_zz": 4.376, "gap_ev": {"r2scan": 3.298, "hse06": 4.47, "dielectric_dependent_pbe0": 5.03, "dielectric_dependent_pbe0_with_vibrations": 4.924}, "cations": {"Tb": {"anions_around": 7.214, "median_bond_angstrom": 2.332}, "Ti": {"anions_around": 5.238, "median_bond_angstrom": 1.91}}, "largest_force_left_ev_angstrom": 0.047, "structure_from_learned_potential": {"lattice_angstrom": [[10.941, 0.0, 0.0], [0.0, 10.941, 0.0], [0.0, 0.0, 10.941]], "sites_fractional": [["O", 0.8091, 0.4541, 0.6365], ["O", 0.6989, 0.9986, 0.3961], ["O", 0.387, 0.3366, 0.6193], ["O", 0.409, 0.7332, 0.8855], ["Tb", 0.3868, 0.9997, 0.825], ["Ti", 0.2365, 0.7088, 0.8275], ["O", 0.3331, 0.6033, 0.7137], ["Tb", 0.3027, 0.8791, 0.5416], ["Ti", 0.4018, 0.3789, 0.452], ["O", 0.8638, 0.248, 0.5042], ["O", 0.4483, 0.2007, 0.4509], ["Tb", 0.2381, 0.6314, 0.3017], ["O", 0.7422, 0.0564, 0.0805], ["O", 0.8311, 0.6906, 0.6294], ["O", 0.6196, 0.7456, 0.419], ["Tb", 0.0166, 0.0006, 0.8438], ["O", 0.8164, 0.9651, 0.8238], ["O", 0.1303, 0.2503, 0.5044], ["Tb", 0.8564, 0.0521, 0.5281], ["Ti", 0.585, 0.0269, 0.1067], ["O", 0.4331, 0.4104, 0.9837], ["O", 0.6483, 0.1755, 0.5458], ["Ti", 0.5977, 0.3663, 0.0343], ["O", 0.736, 0.9043, 0.6089], ["Ti", 0.2232, 0.2093, 0.9368], ["Ti", 0.3562, 0.3742, 0.136], ["Ti", 0.158, 0.1414, 0.6174], ["O", 0.1259, 0.7997, 0.2553], ["Tb", 0.7068, 0.1333, 0.8773], ["O", 0.5992, 0.3037, 0.7264], ["O", 0.7951, 0.4761, 0.3805], ["O", 0.4097, 0.7101, 0.1608], ["O", 0.4827, 0.835, 0.6329], ["Tb", 0.693, 0.5823, 0.5181], ["Ti", 0.085, 0.9463, 0.3264], ["Ti", 0.6055, 0.8847, 0.4945], ["Ti", 0.4491, 0.8295, 0.2685], ["O", 0.1668, 0.72, 0.5187], ["Ti", 0.9627, 0.7268, 0.9811], ["O", 0.0713, 0.5168, 0.2943], ["O", 0.9933, 0.8801, 0.0271], ["Ti", 0.7813, 0.8225, 0.7504], ["Ti", 0.4947, 0.1882, 0.6325], ["Tb", 0.5738, 0.7424, 0.0182], ["Ti", 0.1911, 0.5818, 0.5922], ["O", 0.9496, 0.1425, 0.9659], ["O", 0.1534, 0.7158, 0.9729], ["O", 0.5628, 0.5712, 0.6744], ["O", 0.0359, 0.504, 0.5766], ["O", 0.6255, 0.5347, 0.9457], ["O", 0.1992, 0.01, 0.4301], ["O", 0.7937, 0.6972, 0.0114], ["O", 0.1114, 0.6174, 0.7498], ["O", 0.2897, 0.5097, 0.4699], ["O", 0.9401, 0.762, 0.8162], ["Ti", 0.4956, 0.7072, 0.7355], ["Tb", 0.3144, 0.1263, 0.2935], ["O", 0.6395, 0.7644, 0.8163], ["O", 0.9898, 0.3083, 0.211], ["Ti", 0.7572, 0.2979, 0.6277], ["O", 0.2375, 0.8557, 0.7548], ["O", 0.769, 0.3397, 0.9517], ["O", 0.3238, 0.3342, 0.3086], ["O", 0.9341, 0.0067, 0.348], ["O", 0.1145, 0.1966, 0.779], ["O", 0.3222, 0.0787, 0.6398], ["O", 0.3548, 0.2207, 0.847], ["O", 0.8385, 0.2048, 0.7362], ["O", 0.2961, 0.2217, 0.1012], ["O", 0.5246, 0.3831, 0.1894], ["O", 0.4733, 0.967, 0.426], ["O", 0.5578, 0.4416, 0.4244], ["O", 0.7311, 0.4572, 0.1419], ["O", 0.527, 0.9547, 0.9669], ["O", 0.2126, 0.0331, 0.941], ["O", 0.3639, 0.7582, 0.3935], ["Tb", 0.9869, 0.3801, 0.4176], ["Ti", 0.5984, 0.1294, 0.3775], ["O", 0.5715, 0.2057, 0.0084], ["O", 0.0344, 0.0231, 0.6305], ["O", 0.5964, 0.8696, 0.1792], ["O", 0.8969, 0.5166, 0.8453], ["Tb", 0.9606, 0.3151, 0.8664], ["O", 0.3504, 0.9463, 0.1998], ["Ti", 0.9393, 0.586, 0.7004], ["Tb", 0.9163, 0.1237, 0.1614], ["Ti", 0.7888, 0.5215, 0.9906], ["Tb", 0.1994, 0.8835, 0.084], ["O", 0.5493, 0.0738, 0.7403], ["O", 0.1237, 0.3473, 0.9806], ["O", 0.5119, 0.118, 0.2328], ["O", 0.7122, 0.2381, 0.3018], ["Tb", 0.452, 0.4278, 0.7833], ["O", 0.9677, 0.5513, 0.0623], ["O", 0.1166, 0.0443, 0.1974], ["Ti", 0.0681, 0.4441, 0.1419], ["Ti", 0.6781, 0.3993, 0.2927], ["O", 0.2419, 0.4947, 0.1407]]}, "structure_after_r2scan": {"lattice_angstrom": [[10.702, 0.075, 0.054], [0.075, 10.94, 0.06], [0.054, 0.06, 11.223]], "sites_fractional": [["O", 0.8118, 0.4474, 0.6452], ["O", 0.7024, 0.9954, 0.3992], ["O", 0.3855, 0.3319, 0.6195], ["O", 0.401, 0.7571, 0.8771], ["Tb", 0.3844, 0.9838, 0.8213], ["Ti", 0.228, 0.7112, 0.8197], ["O", 0.3334, 0.6047, 0.7177], ["Tb", 0.2989, 0.8777, 0.5366], ["Ti", 0.3974, 0.3741, 0.4517], ["O", 0.8696, 0.2474, 0.5111], ["O", 0.4431, 0.197, 0.4518], ["Tb", 0.2413, 0.6295, 0.2999], ["O", 0.7434, 0.0558, 0.0814], ["O", 0.8258, 0.6863, 0.6365], ["O", 0.6352, 0.7419, 0.4265], ["Tb", 0.0181, 0.0012, 0.8434], ["O", 0.8099, 0.9681, 0.828], ["O", 0.1421, 0.2479, 0.5011], ["Tb", 0.8629, 0.0506, 0.5226], ["Ti", 0.5837, 0.0342, 0.1084], ["O", 0.4332, 0.4098, 0.9844], ["O", 0.6487, 0.1726, 0.5465], ["Ti", 0.6022, 0.3703, 0.0376], ["O", 0.7405, 0.9069, 0.6102], ["Ti", 0.2259, 0.2068, 0.9435], ["Ti", 0.3573, 0.3755, 0.1339], ["Ti", 0.1599, 0.1472, 0.6246], ["O", 0.127, 0.794, 0.2474], ["Tb", 0.6912, 0.1329, 0.8742], ["O", 0.5984, 0.2936, 0.7296], ["O", 0.7963, 0.4694, 0.3834], ["O", 0.3917, 0.7282, 0.1518], ["O", 0.4826, 0.827, 0.629], ["Tb", 0.6915, 0.5733, 0.5211], ["Ti", 0.0854, 0.9424, 0.3146], ["Ti", 0.6106, 0.8806, 0.4958], ["Ti", 0.4466, 0.8371, 0.2644], ["O", 0.1638, 0.7212, 0.5176], ["Ti", 0.9643, 0.7321, 0.9773], ["O", 0.0679, 0.5195, 0.2912], ["O", 0.9984, 0.8812, 0.025], ["Ti", 0.7823, 0.8276, 0.7522], ["Ti", 0.4905, 0.1821, 0.6306], ["Tb", 0.5726, 0.7526, 0.0142], ["Ti", 0.1876, 0.5826, 0.5903], ["O", 0.956, 0.1448, 0.968], ["O", 0.1532, 0.7114, 0.9655], ["O", 0.5656, 0.5645, 0.683], ["O", 0.034, 0.5046, 0.5708], ["O", 0.6219, 0.5469, 0.9648], ["O", 0.1976, 0.0023, 0.4176], ["O", 0.7917, 0.7046, 0.0108], ["O", 0.1067, 0.6108, 0.7452], ["O", 0.2879, 0.5092, 0.4721], ["O", 0.9429, 0.7729, 0.8173], ["Ti", 0.4956, 0.704, 0.7358], ["Tb", 0.3062, 0.1328, 0.2937], ["O", 0.6373, 0.7673, 0.8153], ["O", 0.9981, 0.3075, 0.2145], ["Ti", 0.7592, 0.2905, 0.6328], ["O", 0.2199, 0.8581, 0.748], ["O", 0.7622, 0.3459, 0.9485], ["O", 0.3229, 0.3411, 0.3068], ["O", 0.9345, 0.0096, 0.3426], ["O", 0.116, 0.1995, 0.7795], ["O", 0.3223, 0.0746, 0.639], ["O", 0.356, 0.2217, 0.849], ["O", 0.8399, 0.1998, 0.7413], ["O", 0.2973, 0.2218, 0.1032], ["O", 0.5257, 0.3917, 0.1898], ["O", 0.4753, 0.9631, 0.4254], ["O", 0.5546, 0.4369, 0.4238], ["O", 0.7423, 0.4462, 0.1431], ["O", 0.5295, 0.9653, 0.9676], ["O", 0.217, 0.0296, 0.9411], ["O", 0.369, 0.7568, 0.3888], ["Tb", 0.9945, 0.3765, 0.416], ["Ti", 0.5974, 0.1261, 0.3804], ["O", 0.5707, 0.2091, 0.0196], ["O", 0.0409, 0.027, 0.631], ["O", 0.5958, 0.8706, 0.1777], ["O", 0.8936, 0.5233, 0.8512], ["Tb", 0.9593, 0.3162, 0.8674], ["O", 0.351, 0.9569, 0.2005], ["Ti", 0.9331, 0.5776, 0.7003], ["Tb", 0.9186, 0.1271, 0.16], ["Ti", 0.7911, 0.5286, 0.9956], ["Tb", 0.2124, 0.8729, 0.0809], ["O", 0.547, 0.0676, 0.7374], ["O", 0.1242, 0.3462, 0.9811], ["O", 0.5132, 0.1208, 0.2389], ["O", 0.7164, 0.2348, 0.3057], ["Tb", 0.4455, 0.4188, 0.7844], ["O", 0.9666, 0.5549, 0.063], ["O", 0.1174, 0.0405, 0.1893], ["Ti", 0.0677, 0.4473, 0.1442], ["Ti", 0.6811, 0.396, 0.2923], ["O", 0.2415, 0.4985, 0.1381]]}, "run_times": ["r²SCAN and HSE06 on the channel's crystal in our DFT code (4 atoms): 11 s on 16 vCPUs (Intel Xeon).", "melt, quench and vibrations of the glass with PET-MAD, 6 runs (98 atoms): 2,085 to 2,365 s each on 4 vCPUs (AMD EPYC).", "r²SCAN relaxation of the glass in our DFT code, 6 runs (98 atoms): 110 to 521 s each on 16 vCPUs (AMD EPYC, Intel Xeon).", "levels of the glass in our DFT code, once with HSE06 and twice with dielectric-dependent PBE0, 6 runs (98 atoms): 219 to 518 s each on 16 vCPUs (AMD EPYC, Intel Xeon).", "melt and quench of the insulator on the channel with PET-MAD, 10 runs (289 atoms): 885 to 2,117 s each on 16 vCPUs (AMD EPYC, Intel Xeon).", "r²SCAN relaxation of the stack in our DFT code, 10 runs (379 atoms): 590 to 1,278 s each on 16 vCPUs (AMD EPYC, Intel Xeon)."]}